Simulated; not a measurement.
{"formula": "Pd6AgSb", "space_group": "P4/mmm", "property": "relaxed structure and formation energy", "method": {"name": "r²SCAN", "program": "dft", "known_error": "On alloys and other crystals with few anions or none in our tests, it missed measured formation enthalpies by 0.05 eV per atom and volumes by 1.5% on average. Its competing phases and elements may have used any of our builds. Put on one zero, their energies agreed within 0.13 meV per atom in nine of ten, but about one magnetic run in fifty ended in another state."}, "notes": ["A learned potential took the relaxation's first steps, and DFT finished it. No distortion of lower symmetry was looked for, except any that an order of spins or orbitals brings, so the crystal may be unstable against one.", "The values with spin–orbit coupling rest on a further run, with no atom moved. All the others leave it out.", "The hull is built from a list of measured and predicted phases of these elements, in the same method. Most of those were relaxed by a learned potential and then loosely by DFT, which in a few left the potential's cell as it was.", "In our tests the cohesive energies of 22 transition metals missed by 0.4 eV per atom on average, and a compound carries its elements' errors in proportion.", "The states at the Fermi level are averaged over about 0.1 eV.", "A label such as Pd1 counts that element's sites, in the structure's order.", "The formation energy is relative to fcc Pd (ferromagnetic in r²SCAN, unlike the real metal; the moments lower that metal by about 10 meV per Pd atom), fcc Ag and rhombohedral Sb.", "Our list of phases has no other structure of this formula, so none was compared."], "values": {"formation_energy_eV_per_atom": -0.232, "energy_above_hull_meV_per_atom": 23, "cohesive_energy_eV_per_atom": 3.98, "band_gap_eV": 0.0, "states_at_fermi_level_per_eV_per_atom": 0.72, "unenhanced_sommerfeld_coefficient_mJ_per_K2_per_mol_of_atoms": 1.7, "density_g_per_cm3": 11.4, "volume_Å3_per_atom": 15.81, "magnetic_order": "none", "formation_energy_with_spin_orbit_eV_per_atom": -0.228, "band_gap_with_spin_orbit_eV": 0.0, "states_at_fermi_level_with_spin_orbit_per_eV_per_atom": 0.73, "dimensions_of_bonding": 3, "is_polar": false, "nearest_neighbours_Å": {"Pd–Pd": 2.78, "Pd–Ag": 2.8, "Pd–Sb": 2.8}, "neighbours": {"Pd1": "2 Ag at 2.80 Å, 2 Sb at 2.80 Å and 8 Pd at 2.82 Å [cuboctahedron]", "Pd2": "8 Pd (2 at 2.78 and 6 at 2.82 Å), 2 Sb at 2.81 Å and 2 Ag at 2.84 Å [cuboctahedron]", "Ag": "12 Pd (4 at 2.80 and 8 at 2.84 Å) [cuboctahedron]", "Sb": "12 Pd (4 at 2.80 and 8 at 2.81 Å) [cuboctahedron]"}, "shortest_distances_of_other_pairs_Å": {"Ag–Sb": 3.96}, "lowest_mixture_of_other_formulas": [{"formula": "Pd5Sb", "space_group": "C2/m", "share_of_atoms": 0.75, "formation_energy_eV_per_atom": -0.315, "structure_is_by_analogy": true}, {"formula": "PdAg", "space_group": "R-3m", "share_of_atoms": 0.25, "formation_energy_eV_per_atom": -0.076, "structure_is_from": "the Materials Project"}], "energy_above_that_mixture_meV_per_atom": 23}, "structure": {"cell": {"a": 5.606, "c": 4.025}, "sites": [["Pd", "2e", 0, 0.5, 0.5], ["Pd", "4j", 0.2519, 0.2519, 0], ["Ag", "1b", 0, 0, 0.5], ["Sb", "1d", 0.5, 0.5, 0.5]], "relaxed_in": "r²SCAN", "before_relaxation": {"source": "a guess, made by putting other elements into another crystal's structure, and relaxing or resizing it with learned potentials", "space_group": "P4/mmm", "cell": {"a": 5.634, "c": 3.991}, "sites": [["Pd", "2e", 0, 0.5, 0.5], ["Pd", "4j", 0.2529, 0.2529, 0], ["Ag", "1b", 0, 0, 0.5], ["Sb", "1d", 0.5, 0.5, 0.5]]}}, "notes_on_the_results": {"notes": ["The relaxed crystal is itself among the listed phases, one built by analogy with a form of Pd₆AgBi.", "No lower state came from starting with parallel spins."]}, "run_times": {"relaxation_and_ground_state": ["The learned potential PET-MAD, first guess at the structure, which DFT may not use (8 atoms): 15 s on 4 vCPUs (AMD EPYC).", "r²SCAN single point, 5 runs (8 atoms): from 6 s (250 k-points, light settings) to 17 s (250 k-points, spin-polarised, light settings) on 4 vCPUs (AMD EPYC), summing to 58 s.", "r²SCAN relaxation (8 atoms, 300 k-points, 5 steps): 18 s on 4 vCPUs (AMD EPYC).", "r²SCAN relaxation (8 atoms, 686 k-points, 5 steps): 10 s on 16 vCPUs (AMD EPYC).", "r²SCAN single point with band energies (8 atoms, 350 k-points, bands at 176 k-points): 20 s on 4 vCPUs (AMD EPYC).", "r²SCAN single point with density of states (8 atoms, 175 k-points, 1,400-point k-mesh for the density of states): 15 s on 4 vCPUs (AMD EPYC).", "r²SCAN+SOC single point with density of states (8 atoms, 175 k-points, 1,400-point k-mesh for the density of states): 22 s on 16 vCPUs (AMD EPYC).", "Together these used 17 vCPU-minutes."]}}